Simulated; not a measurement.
{"film": "organosilicate glass (SiCOH) with one methyl group to each Si", "guest": "Ta", "charge": "+1", "method": "Plane-wave PAW DFT in our DFT code, at Γ, in fixed periodic cells with one added atom of the guest. Many starts were proposed by a learned potential, and r²SCAN found every structure here, with a cutoff of 330 eV, coarse grids and a held total spin. Energies are single points at those structures, with a free spin and the program's search for lower electronic states, in r²SCAN, r²SCAN+rVV10 and PBEsol at 570 eV, and in HSE06 and DD-PBE0 at 510 eV. (The cutoffs are smooth, and the program's warnings quote their upper ends, 10% higher.) Another method may prefer another site, spin or path than r²SCAN's. DD-PBE0 is PBE0 with 1/ε∞ of exact exchange, here 0.47. A full shell with a wide gap was tested for a magnetic state only in r²SCAN. There is no spin–orbit coupling, and no thermal or zero-point term. A cell's highest filled and lowest empty Kohn–Sham levels are given where they lie at the guest, shifted for its images, which can put them outside the gap.", "cells": "The film is modelled by 5 periodic cells, with no surface, which were chosen from 12 for a low energy and a wide gap. Each was built from chosen groups, with no dangling bond, by Wooten, Winer and Weaire's bond switching on our own rough springs, at a chosen 1.3 g/cm³, so its chemistry is assumed, and a deposited film has more defects. The learned potential PET-MAD-S 1.6 then relaxed each, with or without a brief anneal, and kept whichever of 70 or more local disturbances lowered it, and r²SCAN+rVV10 relaxed it to zero stress. This record uses 3 of them.", "check_against_measurements": "This film and charge haven't been checked. In the method's main check, which it missed, singly charged ions' barriers in SiO₂ and As₂Se₃ were about a quarter too low. Six looser comparisons were from 56% too low to 31% too high, and four disputed or doubtful measurements were missed by factors of 2 to 9.", "known_errors": "Cells' barriers scatter by a median 21% of their mean. A missed chain leaves a barrier too high, and a missed site too low. Searched twice as hard from another seed, 11 barriers under 2.8 eV moved by a mean of 7% (37% at worst). Higher ones are usually too high: 11 moved by a mean of 12% (39% at worst), mostly downwards. The RPA, at r²SCAN's structures, differed from 113 full shells' barriers by a mean of 4%, and VASP's r²SCAN from 14 barriers by 1%. In cells four times as large, 9 barriers at charge +1 moved by a mean of 1.4%, and 3 other saddles weren't found again. Real films have rarer and deeper traps, and other defects, than a few small cells do.", "film_alone": {"atoms_in_a_cell": {"Si": 22, "C": 22, "O": 33, "H": 66}, "density_g_per_cm3": 1.5, "r²SCAN_permittivity_at_Γ_as_a_median_of_three_cells": {"static": 3.07, "optical": 2.14}, "gap_at_Γ_eV": {"r²SCAN": 6.06, "r²SCAN+rVV10": 5.91, "PBEsol": 5.47, "HSE06": 6.88, "DD-PBE0": 9.55}}, "definitions": "A cell's barrier is the highest top on the lowest chain of hops found that takes the guest from its lowest site to a site at least 10 Å away, and counts from the lowest site. The search, in r²SCAN, pulled the guest from the low sites in many directions, ran elastic bands between some of them, converged the saddles that mattered, and relaxed to both sides of each. The other methods were run only at the first site and r²SCAN's one or two highest tops, so they can miss their own highest. It's that atom's own barrier, with no field and no other defect. The charge is the whole cell's, and the barrier has no correction for its images. The film's strain energy is that of its atoms as they stand, with the guest taken away, over the untouched film. Its lasting change compares the last site with the first, each emptied and relaxed. Two of the film's atoms count as bonded up to 0.33 Å over their covalent radii's sum, unless both are Si, Ge, B or P and they share two or more N, O or C neighbours. A bond is listed as broken or made only if their distance also changes by over 0.5 Å, and a metal's contacts with metals, Si or Ge aren't listed.", "this_charge's_mean_energy_over_the_stablest_at_mid-gap_eV": {"r²SCAN": 0.0, "HSE06": 0.0}, "mean_barrier_eV": {"r²SCAN": 4.78, "r²SCAN+rVV10": 4.77, "PBEsol": 4.65, "HSE06": 4.89, "DD-PBE0": 4.96}, "methods_spread_percent_of_r²SCAN's": 6, "methods_agree_on_the_cells'_order": true, "rates": {"about": "log₁₀ of the rate a second of such a move, from each method's mean barrier, with an assumed prefactor of 10¹³ a second, no field, and the film and the charge unchanged. An error of 0.2 eV is 1.5 powers of ten at 400 °C.", "100 °C": {"r²SCAN": -51.6, "r²SCAN+rVV10": -51.4, "PBEsol": -49.8, "HSE06": -53.0, "DD-PBE0": -54.0, "r²SCAN's_slowest_and_fastest_cells": [-67.7, -35.2]}, "400 °C": {"r²SCAN": -22.8, "r²SCAN+rVV10": -22.7, "PBEsol": -21.8, "HSE06": -23.6, "DD-PBE0": -24.1, "r²SCAN's_slowest_and_fastest_cells": [-31.7, -13.7]}}, "by_cell": {"cell 1": {"search": "258 pulls (82 of them drawing together atoms of the film that had lost a bond) and 4 bands met 267 sites and 4 converged saddles, in 20,442 force calls, of which the last 8,168 gained little or nothing.", "barrier_eV": {"r²SCAN": 4.81, "r²SCAN+rVV10": 4.84, "PBEsol": 4.87, "HSE06": 4.86, "DD-PBE0": 4.73}, "r²SCAN": {"lowest_site": {"film's_bonds_changed": {"broken": {"Si–O": 1, "C–H": 3}, "made": {"Si–C": 1, "C–H": 1}}, "neighbours_Å": "H 1.73, H 1.75, O 1.83, C 2.16, O 2.20, O 2.35", "guest's_Bader_charge_e": 2.46, "cell's_moment_μB": 0, "highest_filled_level": {"over_the_film's_valence_edge_eV": -0.73, "share_on_the_guest": 0.14}, "lowest_empty_level": {"over_the_film's_valence_edge_eV": 3.29, "share_on_the_guest": 0.5}, "film's_strain_energy_eV": 12.58, "atoms_within_3.6_Å_of_the_guest_xyz": "H 0.87 1.16 0.95; H 0.23 -1.72 0.27; O 1.37 0.18 -1.20; C -1.48 0.39 -1.52; O -1.51 1.38 0.82; O -0.71 -0.43 2.19; H -1.85 -0.58 -1.84; H -1.05 0.90 -2.38; H -2.27 -1.91 0.10; Si -2.58 1.45 -0.52; Si -1.59 0.98 2.43; Si 2.06 1.25 -2.31; H 2.91 -1.40 1.32"}, "highest_top": {"distance_from_the_lowest_site_Å": 1.7, "film's_bonds_changed_since_then": {"broken": {"Si–C": 1}, "made": {"Si–O": 1}}, "neighbours_Å": "H 1.72, H 1.73, O 2.05, C 2.06, H 2.21, H 2.39", "guest's_Bader_charge_e": 1.96, "cell's_moment_μB": 0.0, "guest's_Hirshfeld_moment_μB": 0.74, "highest_filled_level": {"over_the_film's_valence_edge_eV": 1.58, "share_on_the_guest": 0.53}, "film's_strain_energy_eV": 11.38, "atoms_within_3.6_Å_of_the_guest_xyz": "H -0.23 -0.81 1.50; H -0.27 -0.70 -1.56; O 0.15 2.04 -0.12; C -1.99 0.50 0.27; H 1.53 -1.57 -0.22; H -0.13 -2.37 -0.34; H 1.72 -0.33 1.67; C 0.93 -2.48 -0.06; H -2.42 0.02 1.15; Si -1.48 2.26 0.56; H 2.89 0.28 0.39; H -2.83 0.65 -0.46; C 2.62 0.29 1.46; H 1.05 -2.82 0.97; H 2.15 1.01 -2.23; H 2.44 1.31 1.78; Si 0.68 2.86 -1.56; O -1.24 2.60 2.10"}, "hops": [{"top_eV": 4.81, "neighbours_at_the_top_Å": "H 1.72, H 1.73, O 2.05, C 2.06, H 2.21, H 2.39", "next_site_eV": 0.2, "neighbours_there_Å": "H 1.73, H 1.74, C 1.91, O 2.20, O 2.20, O 2.42, O 2.55", "guest_moves_Å": 5.1, "film's_largest_move_Å": 6.8, "lesser_sites_passed": 11}, {"top_eV": 4.54, "top_is": "the highest point of a pull or a band, as no saddle converged", "neighbours_at_the_top_Å": "H 1.72, O 1.81, H 2.14, H 2.31, O 2.55", "next_site_eV": 0.36, "neighbours_there_Å": "H 1.73, O 1.84, C 2.17, O 2.22, O 2.26, H 2.44", "guest_moves_Å": 2.2, "film's_largest_move_Å": 3.1, "lesser_sites_passed": 1}, {"top_eV": 2.79, "top_is": "the highest point of a pull or a band, as no saddle converged", "neighbours_at_the_top_Å": "H 1.71, O 1.81, C 2.16, O 2.36, Si 2.38", "next_site_eV": 0.58, "neighbours_there_Å": "H 1.72, O 1.83, C 2.21, O 2.27, O 2.28, O 2.53, Si 2.67", "guest_moves_Å": 1.1, "film's_largest_move_Å": 2.0, "lesser_sites_passed": 1}, {"top_eV": 3.3, "top_is": "the highest point of a pull or a band, as no saddle converged", "neighbours_at_the_top_Å": "H 1.76, C 2.01, O 2.12, O 2.18", "next_site_eV": 2.02, "neighbours_there_Å": "H 1.74, C 1.85, H 1.98, O 2.26, O 2.35, O 2.41, Si 2.65", "guest_moves_Å": 1.8, "film's_largest_move_Å": 3.7, "lesser_sites_passed": 2}, {"top_eV": 4.5, "top_is": "the highest point of a pull or a band, as no saddle converged", "neighbours_at_the_top_Å": "H 2.15, O 2.23, O 2.33, O 2.36, H 2.41, Si 2.45, O 2.72", "next_site_eV": 0.56, "neighbours_there_Å": "H 1.74, O 1.81, C 2.14, O 2.24, O 2.37", "guest_moves_Å": 2.2, "film's_largest_move_Å": 2.9, "lesser_sites_passed": 3}, {"top_eV": 2.76, "top_is": "the highest point of a pull or a band, as no saddle converged", "neighbours_at_the_top_Å": "H 1.72, O 1.85, C 2.06, O 2.19, Si 2.42", "next_site_eV": 1.39, "neighbours_there_Å": "H 1.74, O 1.82, C 2.08, O 2.26, Si 2.72", "guest_moves_Å": 2.8, "film's_largest_move_Å": 2.8}], "film's_bonds_changed_at_the_end": {"broken": {"Si–C": 1, "Si–O": 1, "C–H": 2}, "made": {"Si–O": 1, "C–H": 3}}, "lasting_change_in_the_film_eV": -1.23}}, "cell 2": {"search": "428 pulls (171 of them drawing together atoms of the film that had lost a bond) and 20 bands met 399 sites and 20 converged saddles, in 33,390 force calls, of which the last 5,205 gained little or nothing.", "barrier_eV": {"r²SCAN": 3.57, "r²SCAN+rVV10": 3.54, "PBEsol": 3.5, "HSE06": 3.67, "DD-PBE0": 3.69}, "r²SCAN": {"lowest_site": {"film's_bonds_changed": {"broken": {"Si–O": 2, "C–H": 6}, "made": {"Si–C": 1, "Si–H": 1, "C–H": 4}}, "neighbours_Å": "H 1.73, O 1.83, O 1.87, C 2.23, O 2.25, O 2.36", "guest's_Bader_charge_e": 2.66, "cell's_moment_μB": 0, "highest_filled_level": {"over_the_film's_valence_edge_eV": -0.75, "share_on_the_guest": 0.17}, "lowest_empty_level": {"over_the_film's_valence_edge_eV": 3.35, "share_on_the_guest": 0.59}, "film's_strain_energy_eV": 14.79, "atoms_within_3.6_Å_of_the_guest_xyz": "H 0.41 1.67 0.17; O 1.49 -1.04 -0.22; O -1.54 -0.48 0.95; C -0.37 1.07 -1.92; O 0.87 0.35 2.04; O -0.99 -1.35 -1.66; H 0.61 0.98 -2.41; H -0.62 2.13 -1.88; Si -1.60 -0.08 -2.64; H 0.04 -1.96 2.45; H 2.75 1.85 -0.07; Si -2.64 -1.69 1.11; H -1.63 1.83 2.29; Si 1.96 1.64 2.23; Si 0.52 -0.82 3.28; Si 2.61 -2.12 -0.77; H -1.76 2.98 0.97"}, "highest_top": {"distance_from_the_lowest_site_Å": 7.7, "film's_bonds_changed_since_then": {"broken": {"Si–C": 1, "Si–H": 1, "C–H": 2}, "made": {"Si–O": 2, "C–H": 2}}, "neighbours_Å": "H 1.72, H 1.74, C 1.83, H 1.98, O 2.09", "guest's_Bader_charge_e": 2.06, "cell's_moment_μB": 0, "highest_filled_level": {"over_the_film's_valence_edge_eV": -0.11, "share_on_the_guest": 0.24}, "lowest_empty_level": {"over_the_film's_valence_edge_eV": 2.89, "share_on_the_guest": 0.54}, "film's_strain_energy_eV": 11.95, "atoms_within_3.6_Å_of_the_guest_xyz": "H 0.89 1.15 0.92; H 0.10 0.32 -1.70; C -1.64 0.82 0.08; H -0.91 1.71 0.41; O -0.04 -2.04 0.44; H 1.91 1.06 -1.25; H 2.12 -0.34 1.47; H -0.66 0.02 2.60; H -2.67 1.12 0.07; Si -1.07 -2.79 -0.72; O -0.32 -2.34 -2.08; C 2.10 -1.30 1.99; Si 1.53 -2.64 0.89; H -2.98 -1.15 -0.52; C 2.96 0.76 -1.21; H 3.27 0.50 -0.20; H 1.53 -1.18 2.91; H 3.06 -0.13 -1.84; O 2.41 -2.59 -0.45; H 2.60 2.09 1.35"}, "hops": [{"top_eV": 3.1, "top_is": "the highest point of a pull or a band, as no saddle converged", "neighbours_at_the_top_Å": "H 1.68, O 1.90, O 1.94, O 2.20, O 2.45", "next_site_eV": 0.54, "neighbours_there_Å": "H 1.78, O 1.82, O 1.89, O 2.40, O 2.49, Si 2.62, O 2.75", "guest_moves_Å": 3.8, "film's_largest_move_Å": 3.4, "lesser_sites_passed": 3}, {"top_eV": 1.86, "neighbours_at_the_top_Å": "H 1.75, O 1.84, H 2.16, O 2.23, O 2.31, O 2.32, Si 2.54", "next_site_eV": 0.28, "neighbours_there_Å": "H 1.70, H 1.73, O 1.84, C 2.16, O 2.33, O 2.37, O 2.40", "guest_moves_Å": 0.8, "film's_largest_move_Å": 2.8, "lesser_sites_passed": 2}, {"top_eV": 3.43, "top_is": "the highest point of a pull or a band, as no saddle converged", "neighbours_at_the_top_Å": "H 1.75, C 1.79, H 1.89, H 2.14, O 2.20, O 2.21", "next_site_eV": 1.74, "neighbours_there_Å": "H 1.75, H 1.77, C 1.84, H 2.15, O 2.19, O 2.21", "guest_moves_Å": 3.0, "film's_largest_move_Å": 4.5, "lesser_sites_passed": 3}, {"top_eV": 2.84, "top_is": "the highest point of a pull or a band, as no saddle converged", "neighbours_at_the_top_Å": "H 1.73, H 1.77, C 1.85, O 2.25, O 2.37, O 2.62", "next_site_eV": 1.67, "neighbours_there_Å": "H 1.74, H 1.75, C 1.86, H 1.96, H 2.14, O 2.18, O 2.22", "guest_moves_Å": 1.0, "film's_largest_move_Å": 4.3, "lesser_sites_passed": 1}, {"top_eV": 3.57, "top_is": "the highest point of a pull or a band, as no saddle converged", "neighbours_at_the_top_Å": "H 1.72, H 1.74, C 1.83, H 1.98, O 2.09", "next_site_eV": 2.4, "neighbours_there_Å": "H 1.71, H 1.72, C 1.87, H 1.99, H 2.01, O 2.20, O 2.38", "guest_moves_Å": 3.4, "film's_largest_move_Å": 4.2, "lesser_sites_passed": 1}, {"top_eV": 3.47, "neighbours_at_the_top_Å": "H 1.71, H 1.75, C 1.87, H 1.89, O 2.44, O 2.79", "next_site_eV": 3.2, "neighbours_there_Å": "H 1.71, H 1.72, C 1.91, H 2.03, H 2.08, O 2.46, O 2.47", "guest_moves_Å": 1.3, "film's_largest_move_Å": 2.3, "lesser_sites_passed": 2}], "film's_bonds_changed_at_the_end": {"broken": {"Si–C": 1, "Si–H": 1, "C–H": 2}, "made": {"Si–O": 2, "C–H": 2}}, "lasting_change_in_the_film_eV": -0.36}}, "cell 3": {"search": "384 pulls (132 of them drawing together atoms of the film that had lost a bond) and 9 bands met 352 sites and 8 converged saddles, in 29,643 force calls, of which the last 8,614 gained little or nothing. It had gone on from a lower site that was found after it first ended.", "barrier_eV": {"r²SCAN+rVV10": 5.93, "PBEsol": 5.6, "HSE06": 6.15, "DD-PBE0": 6.45}, "r²SCAN": {"lowest_site": {"film's_bonds_changed": {"broken": {"Si–O": 5, "C–H": 3}, "made": {"Si–O": 3, "Si–H": 1, "Si–C": 1, "C–H": 1}}, "neighbours_Å": "H 1.75, O 1.83, O 1.83, C 2.14, O 2.19", "guest's_Bader_charge_e": 2.66, "cell's_moment_μB": 0, "lowest_empty_level": {"over_the_film's_valence_edge_eV": 3.1, "share_on_the_guest": 0.57}, "film's_strain_energy_eV": 14.61, "atoms_within_3.6_Å_of_the_guest_xyz": "H 0.47 -0.82 1.47; O 1.29 0.15 -1.28; O -0.92 -1.53 -0.41; C -1.47 1.55 -0.15; O 0.60 1.56 1.40; H -2.44 1.21 0.23; H -1.61 1.90 -1.18; Si -0.64 2.71 1.01; Si -1.58 -3.04 -0.22; Si 2.79 0.01 -2.02; Si 1.42 1.28 2.87"}, "highest_top": {"distance_from_the_lowest_site_Å": 1.6, "film's_bonds_changed_since_then": "none", "neighbours_Å": "H 1.74, O 1.81, O 1.94, C 2.02", "guest's_Bader_charge_e": 2.5, "cell's_moment_μB": 0.0, "guest's_Hirshfeld_moment_μB": 0.13, "lowest_empty_level": {"over_the_film's_valence_edge_eV": 1.26, "share_on_the_guest": 0.54}, "film's_strain_energy_eV": 16.78, "atoms_within_3.6_Å_of_the_guest_xyz": "H -1.27 -1.19 -0.02; O 1.07 -0.47 -1.38; O 0.41 0.32 1.86; C -1.07 1.71 0.03; H -2.09 1.27 -0.02; Si -0.47 1.97 1.81; H -1.01 2.62 -0.56; O 2.57 1.75 0.44; Si 2.55 -1.21 -1.80; H -1.68 0.99 -2.82; Si 1.45 -0.22 3.21; O 0.77 2.96 1.79"}, "hops": [{"top_is": "the highest point of a pull or a band, as no saddle converged", "neighbours_at_the_top_Å": "H 1.74, O 1.81, O 1.94, C 2.02", "next_site_eV": 0.14, "neighbours_there_Å": "H 1.74, O 1.82, O 1.85, C 2.18, O 2.18", "guest_moves_Å": 0.4, "film's_largest_move_Å": 3.7}, {"top_eV": 2.94, "neighbours_at_the_top_Å": "H 1.83, H 1.86, O 1.89, O 1.89, C 1.95, O 2.24", "next_site_eV": 0.21, "neighbours_there_Å": "H 1.75, O 1.83, O 1.83, C 2.13, O 2.17", "guest_moves_Å": 0.9, "film's_largest_move_Å": 3.8, "lesser_sites_passed": 3}, {"top_eV": 3.39, "top_is": "the highest point of a pull or a band, as no saddle converged", "neighbours_at_the_top_Å": "H 1.74, O 1.85, C 2.15, O 2.15, O 2.23, O 2.30, O 2.66", "next_site_eV": 0.36, "neighbours_there_Å": "H 1.75, O 1.84, O 1.87, C 2.09, O 2.24", "guest_moves_Å": 2.9, "film's_largest_move_Å": 5.7, "lesser_sites_passed": 1}, {"top_eV": 3.78, "top_is": "the highest point of a pull or a band, as no saddle converged", "neighbours_at_the_top_Å": "O 1.88, O 1.92, H 2.06, O 2.17, O 2.22, O 2.28", "next_site_eV": 1.51, "neighbours_there_Å": "O 1.85, O 1.87, O 2.25, O 2.31, O 2.42", "guest_moves_Å": 3.5, "film's_largest_move_Å": 3.4, "lesser_sites_passed": 1}, {"top_eV": 5.08, "neighbours_at_the_top_Å": "O 1.84, O 2.21, O 2.21, O 2.30, O 2.34, O 2.42", "next_site_eV": 0.87, "neighbours_there_Å": "H 1.71, O 1.84, O 1.87, O 2.22, C 2.24, O 2.77, O 2.88", "guest_moves_Å": 2.8, "film's_largest_move_Å": 4.3, "lesser_sites_passed": 1}, {"top_eV": 4.12, "top_is": "the highest point of a pull or a band, as no saddle converged", "neighbours_at_the_top_Å": "O 1.70, H 1.75, C 2.21, O 2.38, H 2.50", "next_site_eV": 2.26, "neighbours_there_Å": "O 1.71, H 1.74, O 2.20, O 2.24, C 2.24, O 2.47, O 2.73", "guest_moves_Å": 4.3, "film's_largest_move_Å": 5.6, "lesser_sites_passed": 3}], "film's_bonds_changed_at_the_end": {"broken": {"Si–O": 4, "C–H": 1}, "made": {"Si–O": 4, "C–H": 1}}, "lasting_change_in_the_film_eV": 0.77}}}, "doubts": ["Some of these results are doubtful; see the notes after them."], "notes_on_the_results": {"doubts": ["At the highest top in cell 1, in r²SCAN, r²SCAN+rVV10, HSE06 and DD-PBE0, much of the spin lies in the film, away from the guest.", "At the highest top in cell 1, the state in r²SCAN, r²SCAN+rVV10, PBEsol, HSE06 and DD-PBE0 has opposite spins on different atoms, but the structure was found without spin.", "In cell 1 the single points put the barrier far from the search's own, so an electronic state probably differs.", "The highest top in cell 2 is the highest point of a pull or a band, as no saddle converged, so it's rough.", "The highest top in cell 3 is the highest point of a pull or a band, as no saddle converged, so it's rough.", "In the single step over the highest top in cell 3, one of the film's atoms moves 3.7 Å, and the guest only 0.4 Å. That may be what frees the guest, or a lower chain may avoid it."]}, "run_times": ["further relaxations at one charge, in r²SCAN at the searches' cutoff, in our DFT code, 3 runs (144 atoms): 166 to 203 s each on one H100.", "a stretch of the search for hops, in r²SCAN at the searches' cutoff, in our DFT code, 8 runs (144 atoms): 318 to 3,478 s each on one H100.", "searches for saddles and their ends with a learned potential, and not DFT, 8 runs (144 atoms): 1,025 to 1,598 s each on one shared H100.", "single points in r²SCAN, with the search for lower states, in our DFT code, 13 runs (143 to 144 atoms): 54 to 2,562 s each on 8 vCPUs (AMD EPYC 9755).", "single points in r²SCAN, then r²SCAN+rVV10, then PBEsol, with the search for lower states, in our DFT code, 7 runs (144 atoms): 171 to 586 s each on 8 vCPUs (AMD EPYC 9755).", "single points in HSE06, then DD-PBE0, with the search for lower states, in our DFT code, 7 runs (144 atoms): 29 to 41 s each on one H100.", "relaxations of the film with the guest taken out, in r²SCAN at the searches' cutoff, in our DFT code, 4 runs (143 atoms): 366 to 1,066 s each on 4 vCPUs (AMD EPYC 9755)."]}